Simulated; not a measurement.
{"formula": "MnAu2Cl8", "space_group": "C2/c", "property": "Bader charges", "method": {"name": "r²SCAN+U+rVV10 (U = 1.7 eV on Mn), with Bader's analysis of the density", "program": "our DFT code", "known_error": "In our tests on over 100 crystals, our DFT code's and VASP's mean charges of an element differed by 0.01 e in the median, and by about 0.3 e at most, in perchlorates, where our DFT code's match a calculation with all the electrons."}, "notes": ["Sites are numbered by element in the order of the structure's list, and are given only where an element's atoms differ by 0.05 e or more.", "A Bader charge is not an oxidation state: in a salt it's usually smaller, and in an alloy it also counts how the atoms share the space.", "Our own script averages the atoms' charges, and gives any maximum of the density on a bond between two like atoms of a non-metal or metalloid to those atoms.", "The values leave out spin–orbit coupling.", "The remaining notes are on the crystal's structure and ground state.", "In our tests on five chlorides and bromides, the gap in r²SCAN with a U was up to 1.5 eV too narrow.", "r²SCAN+U+rVV10 can choose the wrong magnetic order, or give one to a crystal that really has none."], "caution": "The crystal's structure or ground state is in some doubt; see the notes after the results.", "structure": {"cell": {"a": 16.718, "b": 7.289, "c": 12.668, "beta": 133.81}, "sites": [["Mn", "4e", 0, 0.0104, 0.25], ["Au", "8f", 0.1324, 0.1535, 0.1403], ["Cl", "8f", 0.0308, 0.2421, 0.4243], ["Cl", "8f", 0.0637, 0.2596, 0.9188], ["Cl", "8f", 0.1965, 0.0476, 0.359], ["Cl", "8f", 0.2101, 0.4438, 0.7977]], "relaxed_in": "r²SCAN+U+rVV10 (U = 1.7 eV on Mn)", "starting_structure": "a guess, made by putting other elements into another crystal's structure, and relaxing or resizing it with learned potentials"}, "values": {"mean_charges_e": {"Mn": 1.45, "Au": 0.85, "Cl": -0.39}, "charges_of_unlike_sites_e": {"Cl1": -0.43, "Cl2": -0.41, "Cl3": -0.39, "Cl4": -0.34}, "mean_basin_volumes_Å3": {"Mn": 11.3, "Au": 19.4, "Cl": 28.3}}, "ground_state": {"method": "r²SCAN+U+rVV10", "program": "our DFT code", "energy_above_hull_meV_per_atom": 0, "magnetic_order": "antiferromagnetic", "kind_of_order_is_decided_in_this_method": false}, "notes_on_the_results": {"notes": ["The remaining notes are on the crystal's structure and ground state.", "The magnetic order is undecided, since the lowest states are too close to rank with confidence."]}, "run_times": {"this_property": ["Our DFT code, r²SCAN+U+rVV10 single point with Bader charges (22 atoms, 72 k-points, spin-polarised): 1.7 min on 16 vCPUs (Intel Xeon)."]}}